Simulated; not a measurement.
{"material": "amorphous Al₀.₈Ca₀.₂O₁.₄ on GaP", "family": "amorphous insulators on silicon, germanium and other cubic channels", "design": {"channel": "GaP", "host": "Al", "guest": "Ca", "share": 0.2, "nitrogen": 0}, "what": "one cell of amorphous Al₀.₈Ca₀.₂O₁.₄", "formula": "Al40Ca10O70", "method": "Quenched from the melt with the learned potential PET-MAD, which also gave the vibrations, and relaxed with its cell in r²SCAN (our DFT code). The gap with vibrations is from one snapshot, so its difference from the gap at rest is noisy. A gap is at Γ. It passes over one filled level for every 20 anions, and up to as many empty ones that are spread over fewer than ten atoms. Our DFT code is version 0.2.0, and VASP is version 6.6.1, in our patched build r10. PET-MAD gives forces in two ways, as the gradient of its energy and by a quicker direct prediction, which needn't agree with it. This cell was quenched with the gradient, and the glasses in the method's own check against measurements with the direct forces. The optical permittivity is from r²SCAN in VASP.", "check_against_measurements": {"summary": "This method failed its check, against internal photoemission from one group on 12 channels and photoemission from seven groups on silicon. Between channels, a change in the insulator's conduction edge over the channel's valence edge was 0.68 eV off (root mean square), where 0.5 was allowed and predicting no change gives 0.70. A change of insulator was 0.69 eV off for electrons, against 0.64, and 0.87 for holes, against 0.92. Without silica, both were about twice as far off as predicting no change. Against internal photoemission, the conduction edges of insulators other than silica lay 0.5 eV too low on silicon, on average, and 0.5 eV too high on germanium. Barriers for holes were 0.7 eV too high on average, and Al₂O₃'s and HfO₂'s on silicon 0.9 to 2.3 eV too high. Nine of the alloy channels weren't compared, SiGe among them. The channel's gap, which the barrier for electrons subtracts, is unchecked, as are the density, the permittivity and the bonds.", "properties": {}}, "caveats": ["By our own rule, a cell is partly crystallised if its cations' strongest Bragg peak is over half a perfect crystal's. Glassy ones have 0.15 to 0.4 of it, and some lie between.", "The hybrid's gaps of these glasses can miss those of real films by about 2 eV either way. Silica's is 9.9 eV against a measured 8.9 (Afanas'ev and Stesmans, 2000)."], "quench_ps": 13.8, "partly_crystallised": false, "density_g_cm3": 2.832, "optical_permittivity_zz": 2.689, "gap_ev": {"r2scan": 4.183, "hse06": 5.243, "dielectric_dependent_pbe0": 7.164, "dielectric_dependent_pbe0_with_vibrations": 7.182}, "cations": {"Al": {"anions_around": 4.325, "median_bond_angstrom": 1.784}, "Ca": {"anions_around": 5.8, "median_bond_angstrom": 2.421}}, "largest_force_left_ev_angstrom": 0.039, "structure_from_learned_potential": {"lattice_angstrom": [[11.527, 0.0, 0.0], [0.0, 11.527, 0.0], [0.0, 0.0, 11.527]], "sites_fractional": [["Ca", 0.8477, 0.0897, 0.7221], ["Al", 0.0693, 0.4829, 0.0631], ["Al", 0.5963, 0.8879, 0.7711], ["Al", 0.0756, 0.0755, 0.8491], ["Ca", 0.6037, 0.7554, 0.0486], ["O", 0.7521, 0.8955, 0.7517], ["O", 0.5683, 0.7668, 0.8518], ["O", 0.1769, 0.0456, 0.6008], ["O", 0.7029, 0.3683, 0.0051], ["Al", 0.2703, 0.9159, 0.2663], ["O", 0.2225, 0.4901, 0.0129], ["Al", 0.4143, 0.2721, 0.078], ["O", 0.0987, 0.6241, 0.8528], ["O", 0.0045, 0.8991, 0.5405], ["Al", 0.6461, 0.3412, 0.4656], ["Al", 0.6266, 0.5454, 0.2929], ["O", 0.828, 0.0489, 0.1671], ["Al", 0.9896, 0.3482, 0.7874], ["O", 0.4631, 0.419, 0.1076], ["Al", 0.7972, 0.9028, 0.1961], ["O", 0.2191, 0.0367, 0.8707], ["O", 0.0458, 0.4033, 0.9292], ["O", 0.1776, 0.9, 0.3814], ["O", 0.193, 0.8016, 0.7104], ["O", 0.2328, 0.2794, 0.5606], ["O", 0.8746, 0.6818, 0.9275], ["Al", 0.2269, 0.7046, 0.8231], ["O", 0.9508, 0.629, 0.3465], ["Al", 0.282, 0.4691, 0.1556], ["O", 0.916, 0.5088, 0.0985], ["O", 0.7254, 0.6441, 0.7116], ["O", 0.3032, 0.0597, 0.2353], ["Al", 0.7722, 0.4969, 0.6777], ["O", 0.6884, 0.6205, 0.4043], ["O", 0.1923, 0.8553, 0.1512], ["O", 0.6126, 0.2263, 0.7756], ["O", 0.9666, 0.0824, 0.9595], ["O", 0.2952, 0.505, 0.5764], ["Al", 0.5834, 0.3508, 0.6859], ["Al", 0.5991, 0.4712, 0.0582], ["O", 0.552, 0.2505, 0.5452], ["Ca", 0.8829, 0.1609, 0.3208], ["Ca", 0.1781, 0.2761, 0.3241], ["Al", 0.4842, 0.1518, 0.8152], ["Al", 0.2929, 0.5427, 0.431], ["Ca", 0.3167, 0.9805, 0.0195], ["Al", 0.1101, 0.9935, 0.4761], ["Al", 0.8323, 0.6349, 0.4461], ["Al", 0.8127, 0.397, 0.111], ["O", 0.4079, 0.8411, 0.2547], ["O", 0.5307, 0.8863, 0.6334], ["O", 0.2989, 0.567, 0.8077], ["O", 0.4126, 0.1318, 0.6788], ["Al", 0.8024, 0.7711, 0.6806], ["O", 0.3817, 0.2396, 0.3992], ["O", 0.7827, 0.2828, 0.4458], ["Al", 0.1079, 0.1889, 0.5941], ["Al", 0.5998, 0.6203, 0.813], ["O", 0.1412, 0.4996, 0.4406], ["O", 0.5939, 0.5812, 0.9605], ["O", 0.5035, 0.597, 0.6938], ["O", 0.4297, 0.364, 0.6895], ["Al", 0.6264, 0.0252, 0.9931], ["Al", 0.9538, 0.6215, 0.8133], ["O", 0.4923, 0.2228, 0.2046], ["Al", 0.718, 0.2927, 0.8728], ["Al", 0.5364, 0.9309, 0.2377], ["O", 0.3359, 0.4552, 0.3124], ["O", 0.0596, 0.1339, 0.4365], ["O", 0.8068, 0.7717, 0.5259], ["O", 0.0003, 0.9596, 0.7763], ["Ca", 0.5482, 0.7059, 0.5383], ["O", 0.8857, 0.7913, 0.1345], ["Ca", 0.5916, 0.0493, 0.5367], ["O", 0.568, 0.4124, 0.3544], ["Al", 0.9025, 0.3718, 0.4827], ["Al", 0.3833, 0.51, 0.6981], ["O", 0.1247, 0.4604, 0.2077], ["Ca", 0.0318, 0.7979, 0.2724], ["Ca", 0.8872, 0.8846, 0.9299], ["O", 0.6701, 0.435, 0.789], ["O", 0.7233, 0.1452, 0.9628], ["Al", 0.4074, 0.6872, 0.2647], ["O", 0.3847, 0.6616, 0.4137], ["Al", 0.0357, 0.5023, 0.3258], ["Al", 0.8562, 0.1397, 0.0486], ["O", 0.2872, 0.3058, 0.1572], ["Al", 0.8602, 0.912, 0.48], ["O", 0.661, 0.8513, 0.2388], ["Al", 0.3903, 0.2502, 0.5764], ["O", 0.884, 0.912, 0.3327], ["O", 0.8616, 0.5122, 0.536], ["O", 0.8517, 0.2734, 0.8033], ["O", 0.535, 0.6318, 0.2106], ["Al", 0.212, 0.7208, 0.0775], ["O", 0.0732, 0.6543, 0.087], ["O", 0.5205, 0.0279, 0.3546], ["Al", 0.0518, 0.8531, 0.6823], ["O", 0.9073, 0.4889, 0.7565], ["O", 0.2746, 0.7729, 0.9493], ["O", 0.4308, 0.197, 0.9504], ["O", 0.515, 0.9868, 0.0953], ["Al", 0.1578, 0.4176, 0.5835], ["O", 0.5441, 0.0109, 0.8546], ["O", 0.2968, 0.6332, 0.1741], ["Al", 0.4216, 0.1271, 0.3005], ["O", 0.7207, 0.9095, 0.0146], ["O", 0.9483, 0.7403, 0.7131], ["Al", 0.9206, 0.6609, 0.0687], ["O", 0.968, 0.3695, 0.3464], ["O", 0.7882, 0.0305, 0.5369], ["O", 0.1335, 0.4164, 0.734], ["Al", 0.4437, 0.348, 0.2894], ["O", 0.6626, 0.4351, 0.582], ["Ca", 0.3117, 0.9651, 0.7086], ["Al", 0.1739, 0.4847, 0.8653], ["O", 0.7034, 0.4839, 0.179], ["O", 0.0514, 0.1911, 0.7443], ["O", 0.0169, 0.3272, 0.5742], ["O", 0.8797, 0.2655, 0.134]]}, "structure_after_r2scan": {"lattice_angstrom": [[11.489, 0.082, 0.069], [0.082, 11.521, -0.12], [0.069, -0.12, 11.519]], "sites_fractional": [["Ca", 0.8436, 0.088, 0.7265], ["Al", 0.0707, 0.4839, 0.064], ["Al", 0.5944, 0.8871, 0.7731], ["Al", 0.0761, 0.0745, 0.8479], ["Ca", 0.6102, 0.7561, 0.0486], ["O", 0.7501, 0.8935, 0.753], ["O", 0.5652, 0.7675, 0.8533], ["O", 0.1798, 0.0431, 0.598], ["O", 0.7014, 0.3701, 0.004], ["Al", 0.2668, 0.9206, 0.2667], ["O", 0.2242, 0.4936, 0.0128], ["Al", 0.4139, 0.2738, 0.0767], ["O", 0.0981, 0.6237, 0.8532], ["O", 0.0034, 0.8974, 0.5425], ["Al", 0.6495, 0.3405, 0.4627], ["Al", 0.6263, 0.5485, 0.2943], ["O", 0.8278, 0.0487, 0.165], ["Al", 0.9927, 0.3464, 0.7874], ["O", 0.4621, 0.4208, 0.1123], ["Al", 0.7979, 0.906, 0.2022], ["O", 0.2203, 0.0338, 0.8682], ["O", 0.0489, 0.4029, 0.9296], ["O", 0.1738, 0.8935, 0.3798], ["O", 0.1933, 0.7977, 0.7084], ["O", 0.2345, 0.2756, 0.5613], ["O", 0.8728, 0.6826, 0.9283], ["Al", 0.2257, 0.7029, 0.8216], ["O", 0.9498, 0.627, 0.3466], ["Al", 0.283, 0.4704, 0.1556], ["O", 0.916, 0.5102, 0.0964], ["O", 0.7253, 0.6423, 0.7137], ["O", 0.2942, 0.0676, 0.2499], ["Al", 0.7734, 0.4947, 0.6782], ["O", 0.6877, 0.621, 0.4076], ["O", 0.1927, 0.8595, 0.1489], ["O", 0.6187, 0.2211, 0.7694], ["O", 0.9666, 0.0834, 0.9597], ["O", 0.3013, 0.498, 0.5741], ["Al", 0.5874, 0.3467, 0.6831], ["Al", 0.5966, 0.4742, 0.0593], ["O", 0.5558, 0.2506, 0.5421], ["Ca", 0.8879, 0.1606, 0.3169], ["Ca", 0.1798, 0.2665, 0.3177], ["Al", 0.4858, 0.1538, 0.8102], ["Al", 0.2921, 0.5444, 0.4328], ["Ca", 0.3149, 0.9681, 0.013], ["Al", 0.1083, 0.9901, 0.4768], ["Al", 0.8322, 0.6333, 0.4479], ["Al", 0.8124, 0.3996, 0.1078], ["O", 0.4052, 0.8448, 0.2544], ["O", 0.5276, 0.8843, 0.636], ["O", 0.2999, 0.5656, 0.8075], ["O", 0.4167, 0.1302, 0.6731], ["Al", 0.8015, 0.7682, 0.6813], ["O", 0.3853, 0.2482, 0.3999], ["O", 0.7876, 0.2829, 0.4413], ["Al", 0.1097, 0.187, 0.594], ["Al", 0.5969, 0.6203, 0.8134], ["O", 0.1409, 0.5029, 0.4459], ["O", 0.5889, 0.5809, 0.9601], ["O", 0.5034, 0.5961, 0.6933], ["O", 0.433, 0.3612, 0.6926], ["Al", 0.6217, 0.0276, 0.9926], ["Al", 0.9534, 0.6203, 0.8132], ["O", 0.4898, 0.2237, 0.2032], ["Al", 0.7178, 0.2935, 0.8709], ["Al", 0.5334, 0.9331, 0.2371], ["O", 0.3364, 0.4586, 0.3109], ["O", 0.058, 0.1305, 0.4387], ["O", 0.8075, 0.7713, 0.5272], ["O", 0.0001, 0.9582, 0.7763], ["Ca", 0.5441, 0.7053, 0.5397], ["O", 0.8824, 0.7923, 0.1364], ["Ca", 0.5887, 0.0483, 0.5403], ["O", 0.5719, 0.4142, 0.3538], ["Al", 0.9073, 0.369, 0.4826], ["Al", 0.3857, 0.5072, 0.6974], ["O", 0.1256, 0.4651, 0.2077], ["Ca", 0.0312, 0.7942, 0.2721], ["Ca", 0.8854, 0.8859, 0.9303], ["O", 0.6703, 0.4318, 0.7882], ["O", 0.7206, 0.1453, 0.9625], ["Al", 0.4047, 0.6909, 0.267], ["O", 0.3808, 0.665, 0.4158], ["Al", 0.0385, 0.5007, 0.3295], ["Al", 0.853, 0.1405, 0.0482], ["O", 0.2833, 0.3069, 0.1513], ["Al", 0.859, 0.9119, 0.4837], ["O", 0.6602, 0.855, 0.2371], ["Al", 0.3923, 0.2515, 0.5746], ["O", 0.8834, 0.9157, 0.3358], ["O", 0.8632, 0.511, 0.5354], ["O", 0.8544, 0.273, 0.805], ["O", 0.5347, 0.6351, 0.2136], ["Al", 0.2117, 0.7205, 0.0777], ["O", 0.072, 0.6577, 0.0889], ["O", 0.5181, 0.0308, 0.3555], ["Al", 0.0512, 0.849, 0.6818], ["O", 0.9079, 0.487, 0.7568], ["O", 0.2722, 0.7716, 0.9485], ["O", 0.4358, 0.2079, 0.9441], ["O", 0.5099, 0.9904, 0.0965], ["Al", 0.1601, 0.4152, 0.5832], ["O", 0.5395, 0.0124, 0.8547], ["O", 0.2955, 0.6366, 0.176], ["Al", 0.4206, 0.1315, 0.3022], ["O", 0.7157, 0.9108, 0.0078], ["O", 0.9482, 0.7372, 0.7129], ["Al", 0.9197, 0.6619, 0.0684], ["O", 0.9784, 0.3649, 0.348], ["O", 0.7837, 0.0286, 0.5444], ["O", 0.1362, 0.4158, 0.7338], ["Al", 0.4471, 0.3522, 0.2898], ["O", 0.6658, 0.4324, 0.5818], ["Ca", 0.3147, 0.9627, 0.7031], ["Al", 0.1758, 0.4838, 0.8654], ["O", 0.7034, 0.489, 0.1772], ["O", 0.0552, 0.1903, 0.7455], ["O", 0.0185, 0.3258, 0.5766], ["O", 0.8761, 0.2669, 0.1336]]}, "run_times": ["r²SCAN and HSE06 on the channel's crystal in our DFT code (8 atoms): 15 s on 16 vCPUs (AMD EPYC).", "melt and quench of the insulator on the channel with PET-MAD, 10 runs (244 atoms): 553 to 1,349 s each on 16 vCPUs (AMD EPYC, Intel Xeon).", "r²SCAN relaxation of the stack in our DFT code, 10 runs (244 atoms): 131 to 268 s each on 16 vCPUs (AMD EPYC, Intel Xeon).", "melt, quench and vibrations of the glass with PET-MAD, on its energy's gradient, 6 runs (120 atoms): 3,834 to 4,713 s each on 4 vCPUs (AMD EPYC, Intel Xeon).", "r²SCAN relaxation of the glass in our DFT code, 6 runs (120 atoms): 92 to 249 s each on 16 vCPUs (AMD EPYC, Intel Xeon).", "levels of the glass in our DFT code, once with HSE06 and twice with dielectric-dependent PBE0, 6 runs (120 atoms): 157 to 395 s each on 16 vCPUs (AMD EPYC, Intel Xeon)."]}